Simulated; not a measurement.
{"formula": "MgCrO3", "space_group": "Pnma", "property": "magnetocrystalline anisotropy and orbital moments", "method": {"name": "r²SCAN with spin–orbit coupling, in the projected form, by second variation, without the spins' canting", "program": "dft", "known_error": "Our tests hardly cover such a crystal, and so don't give its error. r²SCAN has no unique form for spins that can tilt. On 60 random magnets with small cells, in the DFT code but with older PAW data and coarser k-meshes, the spin–orbit part in its multicollinear form, which we trust less, differed from the projected form's by a median of 21%, and had the other sign for 6."}, "notes": ["The anisotropy is for 0 K, and includes the dipolar energy. We haven't tested the orbital moments against measurements.", "An element's sites are numbered as they come in the structure.", "The remaining notes are on the crystal's structure and ground state.", "r²SCAN+U can choose the wrong magnetic order, or give one to a crystal that really has none."], "caution": "Some of these results are doubtful; see the notes after them.", "structure": {"cell": {"a": 5.127, "b": 7.286, "c": 4.963}, "sites": [["Mg", "4c", 0.0583, 0.25, 0.4915], ["Cr", "4a", 0, 0, 0], ["O", "4c", 0.4444, 0.25, 0.6218], ["O", "8d", 0.1906, 0.5637, 0.6789]], "relaxed_in": "r²SCAN+U (U = 1 eV on Cr)", "starting_structure": "a calculated one from the Materials Project"}, "values": {"anisotropy_constant_MJ_per_m3": 0.12, "anisotropy_energy_meV_per_magnetic_atom": 0.036, "easy_axis": "c", "hard_axis": "b", "direction_is_clear_of_the_known_error": false, "spin_magnetisation_T": 0.5, "orbital_moments_μB": {"spins along c": {"Cr": -0.031}, "spins along a": {"Cr": -0.031}}}, "ground_state": {"method": "r²SCAN+U", "program": "dft", "energy_above_hull_meV_per_atom": 118, "magnetic_order": "ferromagnetic"}, "notes_on_the_results": {"notes": ["These values may be far off, even in sign, since it is an insulator whose Cr has 2 of one spin's d orbitals, and none of the other's, over 80% full.", "Spin–orbit coupling is added to the collinear state by second variation. In r²SCAN the spin moments within atomic spheres are Cr 1.74, O2 −0.06 μB. This calculation leaves out the U, so its moments and gap differ from the ground state's. Without spin–orbit coupling, and on a rough k-mesh, the gap is about 0.1 eV.", "The easiest direction comes out as c. Spins along a cost 0.0356 meV per magnetic atom more, and along b, the hardest, 0.0853. The barrier between the first two is K = 0.123 MJ/m³, to within about 0.001 from the k-points and their smearing. K is less than semilocal functionals usually miss by in an insulator, so which direction is easier isn't settled.", "In meV per magnetic atom, the energy along a less that along c is made of +0.0362 from spin–orbit coupling in second variation and −0.0006 from the dipolar fields between the atoms (without a sample's shape). Half the change in each element's spin–orbit energy is Mg −0.0007, Cr +0.0376, O −0.0010. That splits what two elements cause together equally between them, and would add up to the first part if second order were exact.", "Orbital moments are means over a site's atoms, projected on orthogonalised (Löwdin) atomic orbitals, in second variation, and positive where parallel to the atom's spin.", "The anisotropy field 2|K|/M would be 0.62 T and the hardness 0.78, but no field, magnetic hardness or energy product is given as a value, since K's sign isn't settled.", "The dipolar part is summed over the spin density of the run without spin–orbit coupling. It leaves out each atom's field on itself, taking an atom to be all the points that lie nearest to it. With touching spheres as the atoms, it would be +0.0010 meV per magnetic atom, in place of −0.0006.", "In its projected form, r²SCAN sees the spin density only along the direction that is being tested, so a tilt of the spins away from that direction has no exchange field. Symmetry lets the spins cant when they lie along some of these directions. The projected form leaves out the energy of that canting, which can exceed the whole anisotropy, and reverse its sign. Second variation in the multicollinear form, which includes canting but can also give an ion a false anisotropy, above all one of spin ½, would make the whole energy along a less that along c +0.0244 meV per magnetic atom, in place of +0.0356.", "The finest k-mesh has 768 points, with a smearing of 0.05 eV. The directions are compared by their free energies at that smearing. The PAW data and the cutoff, of 594 eV, are the defaults of the DFT code.", "The remaining notes are on the crystal's structure and ground state.", "Another structure of this formula, one built by analogy with a form of MgMnO₃, in space group P-1, lies 49 meV per atom below the crystal.", "In our tests on oxides of tetravalent or pentavalent Cr, so narrow a gap in r²SCAN with a U was typically a quarter of HSE06's. So it may be several times too narrow, though the only one that we could set against measurement was too wide."]}, "run_times": {"this_property": ["r²SCAN single point (20 atoms, 96 k-points, spin-polarised): 22 s on 4 vCPUs (Intel Xeon).", "NumPy and SciPy, dipolar sum over the spin density: 8 s on 4 vCPUs (Intel Xeon).", "r²SCAN single point with force-theorem magnetic anisotropy, continued from the converged state, 2 runs (20 atoms, 96 k-points, 768-point k-mesh for the non-self-consistent bands, spin-polarised): 3.1 to 4.7 min each on 4 vCPUs (Intel Xeon).", "Together these used 33 vCPU-minutes."]}}